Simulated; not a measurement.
{"formula": "CuSnF6", "space_group": "P-1", "property": "band gap", "method": {"name": "HSE06, without phonons or spin–orbit coupling, but for the values that name the coupling", "program": "dft", "known_error": "In our tests on 44 magnetic insulators of 3d metals, HSE06 missed the measured gap, mostly an edge of absorption, by 0.7 eV on average, and was usually too wide."}, "notes": ["Whether the gap is direct is judged in the zone of the magnetic cell, which is twice as large as the crystal's primitive cell and folds its bands.", "Excitations within a partly filled d shell can absorb light far below this gap.", "That is with the moments along c, and is only an estimate, since a magnet's band edges may be other states in the two methods.", "The remaining notes are on the crystal's structure and ground state.", "r²SCAN can choose the wrong magnetic order, or give one to a crystal that really has none."], "structure": {"cell": {"a": 5.023, "b": 5.081, "c": 5.404, "alpha": 63.18, "beta": 89.67, "gamma": 62.08}, "sites": [["Cu", "1a", 0, 0, 0], ["Sn", "1f", 0.5, 0, 0.5], ["F", "2i", 0.1212, 0.1247, 0.2484], ["F", "2i", 0.2434, 0.1371, 0.7518], ["F", "2i", 0.4057, 0.4703, 0.2645]], "relaxed_in": "r²SCAN", "starting_structure": "a measured one from the Crystallography Open Database"}, "values": {"band_gap_eV": 4.6, "gap_type": "indirect", "least_direct_gap_eV": 4.7, "band_gap_with_spin_orbit_eV": 4.59, "sizes_of_the_largest_moments_within_atomic_spheres_μB": {"Cu": 0.85}}, "ground_state": {"method": "r²SCAN", "program": "dft", "energy_above_hull_meV_per_atom": 0, "band_gap_eV": 1.15, "band_gap_with_spin_orbit_eV": 1.14, "magnetic_order": "antiferromagnetic"}, "notes_on_the_results": {"notes": ["The gap with spin–orbit coupling is HSE06's, less the 0.01 eV that the coupling takes from the gap in r²SCAN on this structure."]}, "run_times": {"this_property": ["HSE06 single point with band energies (16 atoms, 32 k-points, bands at 2 k-points, spin-polarised): 2.6 min on 16 vCPUs (Intel Xeon)."]}}